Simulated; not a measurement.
{"formula": "ScMg2", "space_group": "I4_1/amd", "property": "plasma frequency and Fermi velocity", "method": {"name": "r²SCAN", "program": "The DFT code and BoltzTraP2 26.3.1", "known_error": "In our tests on 28 metals, its plasma frequencies missed the measured ones by 13% in the median and were mostly too high, most of all in the magnets Fe and FeSn, at 1.7 and 2.6 times the measured."}, "notes": ["BoltzTraP2 interpolated the bands from 2120 irreducible k-points. The sums over the Fermi surface are at 300 K, without spin–orbit coupling. The plasma frequency is Drude's, unscreened. All electrons are taken to have one mean free path λ, which isn't calculated. Correlations that make electrons heavier are left out.", "These are the figures of the magnetic order that is given, and can change much with that order."], "caution": "The crystal's structure or ground state is in some doubt; see the notes after the results.", "values": {"plasma_frequency_eV": 2.34, "rms_fermi_velocity_1e5_m_per_s": 2.5, "resistivity_times_mean_free_path_1e-16_ohm_m2": 25.1, "lowest_plasma_frequency_eV": 1.86, "highest_plasma_frequency_eV": 2.54, "resistivity_times_mean_free_path_along_best_axis_1e-16_ohm_m2": 21.0, "resistivity_times_mean_free_path_along_worst_axis_1e-16_ohm_m2": 41.1}, "structure": {"origin_choice": 2, "cell": {"a": 4.515, "c": 27.33}, "sites": [["Sc", "8e", 0, 0.25, 0.2922], ["Mg", "8e", 0, 0.25, 0.1263], ["Mg", "8e", 0, 0.25, 0.7916]], "relaxed_in": "r²SCAN", "starting_structure": "a calculated one from the Alexandria database"}, "ground_state": {"method": "r²SCAN", "program": "dft", "energy_above_hull_meV_per_atom": 20, "magnetic_order": "antiferromagnetic"}, "notes_on_the_results": {"notes": ["The plasma frequency is 2.54 eV in the ab plane and 1.86 along c, with a root mean square of 2.34. On their own k-mesh, these sums have 0.77 states per eV and atom at the Fermi level.", "The resistivity times λ is 21.0 × 10⁻¹⁶ Ω m² in the ab plane and 41.1 along c, with a harmonic mean of 25.1.", "The remaining notes are on the crystal's structure and ground state.", "Another structure of this formula, one built by analogy in space group I4/mmm, lies 14 meV per atom below the crystal.", "DFT often gives a metal weak moments that the real one lacks, so this one's may not be real.", "In its magnetic order, a distortion strains the crystal by up to 0.4% and shifts atoms by up to 0.02 Å, which is averaged out in the structure that is given."]}, "run_times": {"this_property": ["r²SCAN single point with band energies, 13 runs (24 atoms, 200 k-points, spin-polarised): from 88 s (bands at 46 k-points) to 5.1 min (bands at 320 k-points) on 16 vCPUs (Intel Xeon), summing to 44 min.", "BoltzTraP2, band interpolation and Boltzmann transport, 5 runs (24 atoms): from 4 s (28 bands, 46 irreducible k-points) to 26 s (30 bands, 2,120 irreducible k-points) on 4 vCPUs (Intel Xeon), summing to 51 s.", "Together these used 12 vCPU-hours."]}}